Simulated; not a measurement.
{"formula": "Pb2(SO4)F2", "space_group": "C2/c", "property": "point defect", "of": {"defect": "O vacancy", "site": ["O", "8f", -0.0054, 0.2562, 0.6077]}, "method": {"name": "DD-RSH-CAM supercell at one k-point, with the atoms held where r²SCAN left them after a search in PBEsol, and corrected for its size", "program": "VASP 6.6.1, with our DFT code for the band gap and the permittivities, and pydefect 0.10.1 for the correction", "known_error": "Seven anion vacancies' levels were 0.2 eV from measured ones on average."}, "notes": ["Only the nearest neighbours are listed, so longer bonds may be left out.", "In our tests on nine oxides of Zn, Cd or main-group metals, DD-RSH-CAM's gap was always wider than the measured one, by 0.7 eV on average. So this gap may be too wide, and levels may lie nearer one edge or both than is given.", "The remaining notes are on the crystal's structure and ground state.", "The gap in r²SCAN is typically 20 to 30% too narrow, by our tests.", "With spin–orbit coupling a gap in r²SCAN is usually too narrow, so it needn't be nearer the real one than the gap without."], "caution": "Some of these results are doubtful; see the notes after them.", "values": {"host_band_gap_eV": 6.51, "stable_charges": [2, 0], "further_charges_may_be_stable": true, "transition_levels": [{"charges": "+2/0", "above_valence_band_eV": 2.82, "below_conduction_band_eV": 3.69}]}, "structure": {"cell": {"a": 14.317, "b": 4.434, "c": 8.643, "beta": 107.91}, "sites": [["Pb", "8f", 0.155, -0.0118, 0.0765], ["S", "4e", 0, 0.5463, 0.25], ["O", "8f", -0.0054, 0.2562, 0.6077], ["O", "8f", 0.0899, 0.3609, 0.2874], ["F", "8f", 0.2471, 0.4677, 0.1209]], "relaxed_in": "r²SCAN", "starting_structure": "a measured one from the Crystallography Open Database"}, "ground_state": {"method": "r²SCAN", "program": "our DFT code", "energy_above_hull_meV_per_atom": 0, "magnetic_order": "none"}, "notes_on_the_results": {"notes": ["Charges from +2 to 0 were calculated, in a supercell of 54 atoms whose images lie 9.6 Å apart. There, at one mean-value k-point, away from Γ, VASP relaxed seven defect structures with PBEsol, and then, with r²SCAN, the best at each charge that the defect held. A relaxation stops, often at its first step in the second functional, once it is predicted to gain under 4 meV more in the first or 8 meV in the second, and that gain is counted. One that runs out of steps may have up to 50 meV left. The size correction (after Kumagai and Oba) uses a static permittivity of 20 to 40 by axis. Of two sites it is on the one that is lowest at a charge of +2, by 1.61 eV in PBEsol. Its other charges were started only there, and on another site its levels may differ.", "VASP then ran DD-RSH-CAM on three of the defect's structures and on the perfect cell, with the atoms held. Those are the states that were stable in r²SCAN or might become so, and the hybrid hasn't tested any other charge. The valence-band top is the perfect cell's highest level, moved by r²SCAN's step from its k-point to the true top, and the gap of 6.5 eV is DD-RSH-CAM's by our DFT code. These values leave out spin–orbit coupling, which narrows the ground state's gap by 0.52 eV. DD-RSH-CAM's share of exact exchange falls from 100% at short range to 28% at long range, which is the inverse of the crystal's electronic permittivity, and is half way between at 0.4 Å.", "As the Fermi level rises through the gap, the defect's charge goes from +2 to 0. (+2/0) lies 2.82 eV above the valence-band top and 3.69 eV below the conduction-band bottom. It takes more than one electron at once (negative U), and there the charge +1 lies 0.47 eV higher. No negative state was found to be stable in the gap.", "Counting from the valence-band top, the study from r²SCAN's energies, in HSE06's gap of 5.1 eV, has (+2/0) at 1.47 eV. That puts (+2/0) 3.58 eV below HSE06's conduction-band bottom.", "At a charge of +2, one S atom nearby moves 1.0 Å away from the site, and then has 4 O at 1.43 to 1.69 Å. At a charge of 0, its nearest S (at first 1.49 Å away) moves about 0.1 Å inwards.", "At a charge of 0, DD-RSH-CAM leaves a force of 2.3 eV/Å, net of any in the perfect cell, on an atom, so that state might gain up to some tenths of an eV by relaxing.", "No run was made at a negative charge, since the search stops where PBEsol shows no level of the defect's own for more electrons, so such a state isn't ruled out.", "The study in r²SCAN has these doubts, which the hybrid hasn't tested. With the Fermi level at the conduction-band bottom, F on O's site and a distant vacancy of F together cost 3.6 eV less, so there this vacancy may turn into such a pair."]}, "run_times": {"this_property": ["Our DFT code, r²SCAN DFPT permittivity and Born charges with their ground state (18 atoms, 36 k-points, further k-points of its own for the field's response): 12 s on 16 vCPUs (AMD EPYC).", "Our DFT code, RPA@r²SCAN dielectric matrix at one q-point with its ground state (18 atoms, 3 k-points, 1,089 empty bands, 150 eV screening cutoff): 20 s on 16 vCPUs (AMD EPYC).", "Our DFT code, DD-RSH-CAM single point (18 atoms, 30 k-points): 55 s on 16 vCPUs (AMD EPYC).", "Our DFT code, DD-RSH-CAM's screened stand-in single point with band energies (18 atoms, 30 k-points, bands at 3 k-points): 90 s on 16 vCPUs (AMD EPYC).", "Our DFT code, r²SCAN single point (18 atoms, 36 k-points): 10 s on 4 vCPUs (AMD EPYC).", "Our DFT code, r²SCAN single point (18 atoms, 144 k-points): 8 s on 16 vCPUs (AMD EPYC).", "Our DFT code, HSE06 single point with band energies (18 atoms, 30 k-points, bands at 3 k-points): 94 s on 16 vCPUs (AMD EPYC).", "Our DFT code, r²SCAN single point with band energies (18 atoms, 80 k-points, bands at 4 k-points): 16 s on 4 vCPUs (AMD EPYC).", "Our DFT code, r²SCAN DFPT Γ-point phonons, permittivity and Born charges with their ground state (18 atoms, 36 k-points, further k-points of its own for the field's response): 27 s on 16 vCPUs (AMD EPYC).", "pydefect, finite-size charge corrections, 9 runs: 2 to 3 s each on 4 vCPUs, summing to 19 s.", "Its runs, timed or not, include those on the perfect crystal, and the semilocal search for the defect's structures."]}}